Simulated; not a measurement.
{"formula": "KGaSnSe4", "space_group": "I222", "property": "the gap in a hybrid whose exact exchange follows the crystal's screening at every distance", "method": {"name": "a range-separated dielectric-dependent hybrid, starting from the crystal as relaxed in r²SCAN+rVV10", "program": "dft", "run_in": "DD-RSH-CAM with spin–orbit coupling", "in_general": "DD-RSH-CAM (Chen et al., 2018, Phys. Rev. Materials 2, 073803) has full exact exchange at short range, and at long range a share 1/ε∞, by r²SCAN. Elements beyond Ni bring spin–orbit coupling, except beside some lanthanides. Zero-point motion is omitted. On 37 semiconductors without O or Cu, at measured cells, its mean error was 0.16 eV, and plain HSE06's 0.22. Many oxides' gaps are 0.5 to 1 eV too wide. The DFT code gives the permittivity, the screening and the levels. Our own scripts fit the range, and find the band edges, taking levels between the k-mesh's points from a like hybrid of shorter range.", "caveats": ["The real crystal is tetragonal, of the TlSe type, with Ga and Sn mixed on one site and half its K sites empty. This is an ordered model of it, in I222."]}, "structure": {"cell": {"a": 6.434, "b": 8.118, "c": 8.126}, "sites": [["K", "2a", 0, 0, 0], ["Ga", "2c", 0, 0, 0.5], ["Sn", "2d", 0, 0.5, 0], ["Se", "8k", 0.2368, 0.1676, 0.662]], "relaxed_in": "r²SCAN+rVV10", "starting_structure": "a guess, made by ordering the partly filled sites of an entry of the Crystallography Open Database"}, "values": {"band_gap_by_DD-RSH-CAM_in_eV": 3.3, "excess_of_the_least_direct_gap_over_the_band_gap_by_DD-RSH-CAM_in_eV": 0.07, "electronic_permittivity_by_r²SCAN": 5.11, "inverse_range_of_the_screening_in_Å⁻¹": 1.15}, "notes_on_the_results": {"notes": ["The DFT code calculated the crystal as relaxed in r²SCAN+rVV10, with no atom moved, and made its orbitals self-consistent in the dielectric-dependent hybrid DD-RSH-CAM. Here its share of exact exchange falls from 100% at short range to 19.6% at long range, and the rest is PBE's. The share is half way down when two electrons are 0.41 Å apart.", "The share at long range is the inverse of the electronic permittivity, which by perturbation theory in r²SCAN is 5.11, the mean of the principal values 4.42, 4.42 and 6.49.", "The inverse range, μ = 1.15 Å⁻¹, is fitted to the screening, as calculated at 898 wavevectors in the random-phase approximation on r²SCAN's bands.", "Band gap in DD-RSH-CAM, with spin–orbit coupling: 3.30 eV, indirect, from Γ to the zone-boundary point k = (0, 0, 1). The least direct gap is 3.36 eV, at the zone-boundary point k = (0, 0, 1). Without the coupling the band gap is 3.35 eV. Here k is in the reciprocal axes of the conventional cell."]}, "run_times": {"this_calculation": ["r²SCAN DFPT permittivity and Born charges with their ground state (7 atoms, 96 k-points, further k-points of its own for the field's response): 45 s on 16 vCPUs (Intel Xeon).", "RPA@r²SCAN dielectric matrix at one q-point with its ground state (7 atoms, 3 k-points, 885 empty bands, 150 eV screening cutoff): 25 s on 16 vCPUs (AMD EPYC).", "DD-RSH-CAM single point (7 atoms, 45 k-points): 37 s on 16 vCPUs (AMD EPYC).", "DD-RSH-CAM's screened stand-in single point with band energies (7 atoms, 45 k-points, bands at 8 k-points): 85 s on 16 vCPUs (Intel Xeon).", "r²SCAN+SOC single point with band energies (7 atoms, 3×3×3 k-mesh, with a search for the band edges over many further k-points): 9 s on 16 vCPUs (Intel Xeon).", "DD-RSH-CAM+SOC single point (7 atoms, 45 k-points): 8.6 min on 16 vCPUs (Intel Xeon).", "DD-RSH-CAM's screened stand-in+SOC single point with band energies (7 atoms, 45 k-points, bands at 2 k-points): 4.4 min on 16 vCPUs (AMD EPYC).", "Together these used 4.4 vCPU-hours."]}}